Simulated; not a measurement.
{"formula": "MgPtCu2", "space_group": "P4/mmm", "property": "relaxed structure and formation energy", "method": {"name": "r²SCAN", "program": "our DFT code", "known_error": "On alloys and other crystals with few anions or none in our tests, it missed measured formation enthalpies by 0.05 eV per atom and volumes by 1.5% on average. Its competing phases and elements may have used any of our builds. Put on one zero, their energies agreed within 0.13 meV per atom in nine of ten, but about one magnetic run in fifty ended in another state."}, "notes": ["A learned potential took the relaxation's first steps, and DFT finished it. No distortion of lower symmetry was looked for, except any that an order of spins or orbitals brings, so the crystal may be unstable against one.", "The values with spin–orbit coupling rest on a further run, with no atom moved. All the others leave it out. In our tests on six compounds, our DFT code and VASP differed by 0.01 eV per atom on average in the coupling's effect on the formation energy.", "The hull is built from a list of measured and predicted phases of these elements, in the same method. Most of those were relaxed by a learned potential and then loosely by DFT, which in a few left the potential's cell as it was.", "In our tests the cohesive energies of 22 transition metals missed by 0.4 eV per atom on average, and a compound carries its elements' errors in proportion.", "The states at the Fermi level are averaged over about 0.1 eV.", "The formation energy is relative to hcp Mg, fcc Pt and fcc Cu.", "Our list of phases has no other structure of this formula, so none was compared."], "values": {"formation_energy_eV_per_atom": -0.396, "energy_above_hull_meV_per_atom": 60, "cohesive_energy_eV_per_atom": 4.19, "band_gap_eV": 0.0, "states_at_fermi_level_per_eV_per_atom": 0.2, "unenhanced_sommerfeld_coefficient_mJ_per_K2_per_mol_of_atoms": 0.46, "density_g_per_cm3": 10.62, "volume_Å3_per_atom": 13.54, "magnetic_order": "none", "formation_energy_with_spin_orbit_eV_per_atom": -0.379, "band_gap_with_spin_orbit_eV": 0.0, "states_at_fermi_level_with_spin_orbit_per_eV_per_atom": 0.2, "dimensions_of_bonding": 3, "is_polar": false, "nearest_neighbours_Å": {"Cu–Cu": 2.67, "Mg–Pt": 2.67}, "neighbours": {"Mg": "4 Pt at 2.67 Å and 8 Cu at 2.68 Å [cuboctahedron]", "Pt": "4 Mg at 2.67 Å and 8 Cu at 2.68 Å [cuboctahedron]", "Cu": "4 Cu at 2.67 Å, 4 Mg at 2.68 Å and 4 Pt at 2.68 Å [cuboctahedron]"}, "shortest_distances_of_other_pairs_Å": {"Mg–Mg": 3.77, "Pt–Pt": 3.77}, "lowest_mixture_of_other_formulas": [{"formula": "MgPt", "space_group": "P4/mmm", "share_of_atoms": 0.5, "formation_energy_eV_per_atom": -0.912, "structure_is_by_analogy": true}, {"formula": "Cu", "share_of_atoms": 0.5}], "energy_above_that_mixture_meV_per_atom": 60}, "structure": {"cell": {"a": 3.77, "c": 3.812}, "sites": [["Mg", "1a", 0, 0, 0], ["Pt", "1c", 0.5, 0.5, 0], ["Cu", "2e", 0, 0.5, 0.5]], "relaxed_in": "r²SCAN", "before_relaxation": {"source": "a calculated one from the Alexandria database", "space_group": "P4/mmm", "cell": {"a": 3.809, "c": 3.864}, "sites": [["Mg", "1a", 0, 0, 0], ["Pt", "1c", 0.5, 0.5, 0], ["Cu", "2e", 0, 0.5, 0.5]]}}, "notes_on_the_results": {"notes": ["No lower state came from starting with parallel spins."]}, "run_times": {"relaxation_and_ground_state": ["The learned potential PET-MAD, first guess at the structure, which DFT may not use (4 atoms): 7 s on 4 vCPUs (AMD EPYC).", "Our DFT code, r²SCAN single point, 4 runs (4 atoms): from 5 s (150 k-points, spin-polarised) to 9 s (588 k-points, spin-polarised, light settings) on 4 vCPUs (Intel Xeon), summing to 28 s.", "Our DFT code, r²SCAN relaxation (4 atoms, 686 k-points, 6 steps): 10 s on 4 vCPUs (Intel Xeon).", "Our DFT code, r²SCAN relaxation (4 atoms, 3,920 k-points, 6 steps): 12 s on 16 vCPUs (Intel Xeon).", "Our DFT code, r²SCAN single point with band energies (4 atoms, 810 k-points, bands at 354 k-points): 10 s on 4 vCPUs (Intel Xeon).", "Our DFT code, r²SCAN single point with density of states (4 atoms, 2,662 k-points): 19 s on 4 vCPUs (Intel Xeon).", "Our DFT code, r²SCAN+SOC single point with density of states (4 atoms, 2,662 k-points): 15 s on 16 vCPUs (Intel Xeon).", "Together these used 12 vCPU-minutes."]}}